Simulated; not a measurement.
{"formula": "WTe2", "space_group": "P6_3/mmc", "property": "point defect", "of": {"defect": "interstitial H"}, "method": {"name": "HSE06 supercell at one k-point, with the atoms held where r²SCAN+rVV10 left them after a search in PBEsol, and corrected for its size", "program": "VASP 6.6.1, with our DFT code for the band gap and the permittivities, our DFT code for the step to the valence-band top, and pydefect 0.10.1 for the correction", "known_error": "Hydrogen's levels were 0.09 eV from measured ones on average in eight semiconductors. Any check of this hybrid's levels against measurement, here or in the notes, used r²SCAN's step from the supercell's highest filled level to the valence-band top. None was repeated with the hybrid's own step, which is used here. That step is calculated in our DFT code, and is taken to be the same in VASP."}, "notes": ["Charges from +1 to −3 were calculated, in a supercell of 54 atoms whose images lie 10.6 Å apart. There, at one mean-value k-point, away from Γ, VASP relaxed 20 defect structures with PBEsol, and then, with r²SCAN+rVV10, the best at each charge that the defect held. A relaxation stops, often at its first step in the second functional, once it is predicted to gain under 4 meV more in the first or 8 meV in the second, and that gain is counted. One that runs out of steps may have up to 50 meV left. The size correction (after Kumagai and Oba) uses a static permittivity of 8.3 to 18.5 by axis.", "Only the nearest neighbours are listed, so longer bonds may be left out.", "The remaining notes are on the crystal's structure and ground state.", "A real form can lie above another if it is made at high pressure or temperature. DFT can also misrank two forms, as r²SCAN puts rutile above anatase, and hcp Co above bcc.", "Without spin–orbit coupling, a narrow gap in r²SCAN+rVV10 of a compound of Sb, Te, Hg or Tl can be too wide as well as too narrow.", "With spin–orbit coupling a gap in r²SCAN+rVV10 is usually too narrow, so it needn't be nearer the real one than the gap without."], "caution": "The crystal's structure or ground state is in some doubt; see the notes after the results.", "structure": {"cell": {"a": 3.539, "c": 14.212}, "sites": [["W", "2c", "1/3", "2/3", 0.25], ["Te", "4f", "1/3", "2/3", 0.6234]], "relaxed_in": "r²SCAN+rVV10", "starting_structure": "a calculated one from the Materials Project"}, "values": {"host_band_gap_eV": 1.24, "stable_charges": [1, 0], "transition_levels": [{"charges": "+1/0", "above_valence_band_eV": 0.82, "below_conduction_band_eV": 0.42}]}, "ground_state": {"method": "r²SCAN+rVV10", "program": "our DFT code", "energy_above_hull_meV_per_atom": 30, "magnetic_order": "none"}, "notes_on_the_results": {"notes": ["VASP then ran HSE06 on five of the defect's structures and on the perfect cell, with the atoms held. Those are the states that were stable in r²SCAN or might become so, and the hybrid hasn't tested any other charge. The valence-band top is the perfect cell's highest level, moved by HSE06's own step from its k-point to the true top, and the gap of 1.2 eV is HSE06's by our DFT code. These values leave out spin–orbit coupling, which narrows the ground state's gap by 0.19 eV. The step from the perfect cell's highest filled level to the valence-band top is 0.22 eV, by two HSE06 runs in our DFT code on r²SCAN+rVV10's structures: the perfect supercell at its one k-point, and the crystal's own cell on a k-mesh. Having only one k-point shifts that level, usually downwards through the exact exchange, and counting the step from it cancels that error.", "As the Fermi level rises through the gap, the defect's charge goes from +1 to 0. (+1/0) lies 0.82 eV above the valence-band top and 0.42 eV below the conduction-band bottom. No negative state was found to be stable in the gap (though the crossing (0/−1) lies only 0.12 eV inside the conduction band).", "At a charge of +1, it has 3 W at 2.01 Å. At a charge of 0, with one unpaired electron and 59% of the atoms' spin on one W, it has 2 W at 1.86 Å.", "The remaining notes are on the crystal's structure and ground state.", "The crystal lies 30 meV per atom above another structure of this formula, one from the Materials Project in space group Pmn2_1."]}, "run_times": {"this_property": ["Our DFT code, r²SCAN single point, 2 runs (6 atoms): 4 s (98 k-points) and 4 s (363 k-points) on 4 vCPUs (AMD EPYC 9R45).", "Our DFT code, r²SCAN single point with band energies, 4 runs (6 atoms): from 4 s (98 k-points, bands at 24 k-points) to 9 s (128 k-points, bands at 4 k-points) on 4 vCPUs, summing to 25 s.", "Our DFT code, HSE06 single point with band energies (6 atoms, 128 k-points, bands at 2 k-points): 77 s on 16 vCPUs (Intel Xeon).", "Our DFT code, r²SCAN DFPT Γ-point phonons, permittivity and Born charges with their ground state (6 atoms, 243 k-points, further k-points of its own for the field's response): 71 s on 4 vCPUs (AMD EPYC 9R45).", "pydefect, finite-size charge corrections, 30 runs: 2 to 4 s each on 4 vCPUs (Intel Xeon), summing to 73 s.", "Our DFT code, HSE06 single point of the perfect supercell for the step to the valence-band top (54 atoms, 1 k-point): 17 s on 16 vCPUs (Intel Xeon).", "Our DFT code, HSE06 single point with band edges for the step to the valence-band top (6 atoms, 128 k-points): 6 s on 16 vCPUs (Intel Xeon).", "Its runs, timed or not, include those on the perfect crystal, and the semilocal search for the defect's structures."]}}